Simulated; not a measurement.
{"formula": "BaInP", "space_group": "P3m1", "property": "band gap", "method": {"name": "HSE06, without phonons or spin–orbit coupling, but for the values that name the coupling", "program": "dft", "known_error": "In our tests on 27 semiconductors to which it gave under 1 eV, HSE06 missed the measured gap by 0.2 eV on average."}, "caution": "The crystal's structure or ground state is in some doubt; see the notes after the results.", "values": {"band_gap_eV": 0.75, "gap_type": "indirect, but nearly direct", "valence_top_at": "A", "conduction_bottom_at": "M", "least_direct_gap_eV": 0.78, "least_direct_gap_at": "A", "band_gap_with_spin_orbit_eV": 0.75}, "structure": {"cell": {"a": 4.318, "c": 5.737}, "sites": [["Ba", "1a", 0, 0, 0], ["In", "1b", "1/3", "2/3", 0.4572], ["P", "1c", "2/3", "1/3", 0.6642]], "relaxed_in": "r²SCAN+rVV10", "starting_structure": "a calculated one from the Alexandria database"}, "ground_state": {"method": "r²SCAN+rVV10", "program": "dft", "energy_above_hull_meV_per_atom": 126, "band_gap_eV": 0.6, "magnetic_order": "none"}, "notes_on_the_results": {"notes": ["Spin–orbit coupling doesn't change the gap in r²SCAN on this structure, and so is taken not to change HSE06's.", "The remaining notes are on the crystal's structure and ground state.", "The crystal lies 126 meV per atom above another structure of this formula, one from Alexandria in space group Pnma."]}, "run_times": {"this_property": ["HSE06 single point with band energies (3 atoms, 240 k-points, bands at 2 k-points): 17 s on 16 vCPUs (Intel Xeon).", "r²SCAN single point, 2 runs (3 atoms): 5 s (108 k-points) and 11 s (525 k-points) on 4 vCPUs (Intel Xeon).", "r²SCAN single point with band energies, 3 runs (3 atoms, 288 k-points): from 7 s (bands at 21 k-points) to 14 s (bands at 172 k-points) on 4 vCPUs (Intel Xeon), summing to 29 s.", "r²SCAN+SOC single point with band energies (3 atoms, 240 k-points, with a search for the band edges over many further k-points): 19 s on 4 vCPUs (Intel Xeon).", "Together these used 8.8 vCPU-minutes.", "Of these, the runs added for a study of the band edges with spin–orbit coupling (methods run: r²SCAN, r²SCAN+SOC) used 4.3 vCPU-minutes.", "A calculation may also rest on runs that weren't added for it."]}}